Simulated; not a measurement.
{"formula": "K2LiCdBr5", "space_group": "Cmc2_1", "property": "refractive index and optical absorption", "method": {"name": "r²SCAN+rVV10 by independent particles, moved to HSE06's gap, without excitons, local fields, phonons or spin–orbit coupling", "program": "dft", "known_error": "In our tests on 54 crystals with direct gaps over 1.2 eV, it missed the refractive index measured below the gap by 3% on average, while Abbe numbers were about a quarter too high, and absorption near the edge was often only half the measured."}, "notes": ["The onsets rest on HSE06's gap, which is too narrow in such halides, and leave out excitons, which lower a real edge and so take back part of that error. In our tests on five, that gap lay from 1.5 eV under the measured edge of absorption to 0.3 above it.", "The remaining notes are on the crystal's structure and ground state.", "The gap of a halide in r²SCAN+rVV10 is typically 25 to 35% too narrow, by our tests."], "caution": "Some of these results are doubtful; see the notes after them.", "values": {"refractive_index_at_long_wavelengths": 1.78, "electronic_permittivity": 3.17, "refractive_index_at_589_nm": 1.82, "refractive_index_at_589_nm_by_polarisation": {"along a": 1.82, "along b": 1.83, "along c": 1.8}, "birefringence_at_long_wavelengths": 0.027, "birefringence_at_589_nm": 0.03, "abbe_number": 30, "onset_of_direct_absorption_at_1_per_μm_eV": 4.37, "onset_above_band_gap_eV": 0.17, "onset_of_direct_absorption_at_10_per_μm_eV": 5.05, "direct_absorption_at_589_nm_per_μm": 0, "efficiency_of_an_ideal_solar_cell_0.5_μm_thick_by_direct_absorption_percent": 0.0}, "structure": {"cell": {"a": 4.238, "b": 18.524, "c": 13.367}, "sites": [["K", "4a", 0, 0.1068, 0], ["K", "4a", 0, 0.1284, 0.3716], ["Li", "4a", 0, 0.4412, 0.2432], ["Cd", "4a", 0, 0.2092, 0.6616], ["Br", "4a", 0, 0.0607, 0.6429], ["Br", "4a", 0, 0.2842, 0.0214], ["Br", "4a", 0, 0.3062, 0.3052], ["Br", "4a", 0, 0.3534, 0.6812], ["Br", "4a", 0, 0.5018, 0.4036]], "relaxed_in": "r²SCAN+rVV10", "starting_structure": "a calculated one from the Alexandria database"}, "ground_state": {"method": "r²SCAN+rVV10", "program": "dft", "energy_above_hull_meV_per_atom": 9, "magnetic_order": "none"}, "notes_on_the_results": {"notes": ["Every transition is moved up by 0.70 eV, which makes the least direct gap 4.20 eV, as in HSE06. That is also its band gap.", "The transition across r²SCAN+rVV10's least direct gap, at Γ, is weak: its Kane energy 2|p|²/m is 0.17 eV, as a mean over polarisations (0.52 along a, 0.00 along b and 0.00 along c). The first transition at that point whose mean Kane energy is 1 eV or more lies 0.05 eV higher.", "Some polarisation reaches 1 per μm at 4.28 eV, and at 4.49 eV all of them do, a spread of 0.22 eV. By axis, it is first reached at 4.49 eV along a, 4.41 eV along b and 4.28 eV along c.", "Up to 11 eV, the mean ε₂, smoothed by 0.1 eV, has peaks of 4.4 at 7.6 eV and 4.8 at 9.5 eV.", "Spin–orbit coupling, which is left out, narrows the least direct gap by 0.14 eV, and may move the onsets by as much."]}, "run_times": {"this_property": ["HSE06 single point with band energies (18 atoms, 10 k-points, bands at 5 k-points): 22 s on 16 vCPUs (AMD EPYC).", "r²SCAN+rVV10 single point with independent-particle optics (18 atoms, 40 k-points, 20-point k-mesh for the optics, 169 bands, k·p interpolation between the k-points): 1.9 min on 4 vCPUs (AMD EPYC).", "r²SCAN+rVV10 single point with independent-particle optics (18 atoms, 40 k-points, 1 k-point for the optics, 39 empty bands): 55 s on 4 vCPUs (AMD EPYC).", "Together these used 17 vCPU-minutes."]}}